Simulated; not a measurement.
{"formula": "CuSeO4", "space_group": "P-1", "property": "magnetic ground state among collinear orders", "method": {"name": "r²SCAN+U (U = 3 eV on Cu)", "program": "dft", "known_error": "It can choose the wrong order, or give one to a crystal that really has none, and on three antiferromagnets of divalent Cu in our tests, r²SCAN with a U made the strongest coupling 1.3 to 1.9 times the measured one. Its competing phases and elements may have used any of our builds. Put on one zero, their energies agreed within 0.13 meV per atom in nine of ten, but about one magnetic run in fifty ended in another state."}, "notes": ["The moments are spins alone, and a site's is that within a sphere whose radius is about 0.4 of its atom's shortest bond.", "A label such as Cu1 counts that element's sites, in the structure's order.", "In our tests on ten oxides and oxychlorides of divalent Cu, the gap in r²SCAN with a U missed measured ones by 0.4 eV on average, and was from 1.0 too narrow to 0.4 too wide."], "caution": "Some of these results are doubtful; see the notes after them.", "values": {"magnetic_order": "antiferromagnetic", "kind_of_order_is_decided_in_this_method": true, "net_moment_μB_per_formula_unit": 0.0, "site_moments_μB": {"Cu1": [0.71, -0.71], "Cu2": [0.73, -0.73], "O1": [0.04, -0.04], "O2": [0.05, -0.05], "O3": [0.04, -0.04], "O4": [0.05, -0.05]}, "list_of_orders": [{"order": "the ground state's order (spins opposed in none of the Cu1–Cu2 pairs at 4.20 Å, none at 4.58 Å and all of the Cu1–Cu1 pairs at 5.08 Å)", "energy_meV_per_magnetic_atom": -2.8}, {"order": "spins opposed in none of the Cu1–Cu2 pairs at 4.20 Å, all at 4.58 Å and all of the Cu1–Cu1 pairs at 5.08 Å", "energy_meV_per_magnetic_atom": -2.4}, {"order": "spins opposed in all of the Cu1–Cu2 pairs at 4.20 Å, none at 4.58 Å and none of the Cu1–Cu1 pairs at 5.08 Å", "energy_meV_per_magnetic_atom": -2.3}, {"order": "parallel spins", "energy_meV_per_magnetic_atom": 0}]}, "structure": {"cell": {"a": 4.822, "b": 5.077, "c": 7.353, "alpha": 70.45, "beta": 84.65, "gamma": 76.21}, "sites": [["Cu", "1a", 0, 0, 0], ["Cu", "1f", 0.5, 0, 0.5], ["Se", "2i", 0.0805, 0.6076, 0.7275], ["O", "2i", 0.1807, 0.2539, 0.7839], ["O", "2i", 0.1837, 0.6969, 0.9023], ["O", "2i", 0.2431, 0.7476, 0.5228], ["O", "2i", 0.2683, 0.2967, 0.2968]], "relaxed_in": "r²SCAN+U (U = 3 eV on Cu)", "starting_structure": "a calculated one from the Alexandria database"}, "ground_state": {"method": "r²SCAN+U", "program": "dft", "energy_above_hull_meV_per_atom": 28}, "notes_on_the_results": {"notes": ["By their coarse meshes of k-points, the list's energies can be several meV off.", "The crystal's relaxation moved far from the starting structure.", "The crystal lies 28 meV per atom above another structure of this formula, one from the Materials Project in space group Pnma.", "Spins are parallel out to 4.82 Å, and opposed in all of the Cu1–Cu1 pairs at 5.08 Å and in all of the Cu2–Cu2 pairs at 5.08 Å. The spins form alternating (010) layers, 4.7 Å apart.", "This is the lowest state found from 18 collinear starts. The list's distances and energies, per Cu, are from rougher runs with fewer k-points, on the structure relaxed from parallel spins. With the full k-points, and relaxed only where that promised a gain, this state lies 2.8 meV per Cu below parallel spins. Relaxing this order promised next to no gain, so its structure is the one to which the parallel start relaxed. The list leaves out further states, from −1.6 up.", "The electrons with a U may settle in several states, and this is the lowest that a search found in this cell."]}}